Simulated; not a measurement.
{"formula": "HfRu5Al4", "space_group": "P4/mmm", "property": "plasma frequency and Fermi velocity", "method": {"name": "r²SCAN", "program": "The DFT code and BoltzTraP2 26.3.1", "known_error": "In our tests on 28 metals, its plasma frequencies missed the measured ones by 13% in the median and were mostly too high, most of all in the magnets Fe and FeSn, at 1.7 and 2.6 times the measured."}, "notes": ["BoltzTraP2 interpolated the bands from 2392 irreducible k-points. The sums over the Fermi surface are at 300 K, without spin–orbit coupling. The plasma frequency is Drude's, unscreened. All electrons are taken to have one mean free path λ, which isn't calculated. Correlations that make electrons heavier are left out."], "structure": {"cell": {"a": 3.058, "c": 15.002}, "sites": [["Hf", "1a", 0, 0, 0], ["Ru", "1d", 0.5, 0.5, 0.5], ["Ru", "2h", 0.5, 0.5, 0.1098], ["Ru", "2h", 0.5, 0.5, 0.3049], ["Al", "2g", 0, 0, 0.2084], ["Al", "2g", 0, 0, 0.4025]], "relaxed_in": "r²SCAN", "starting_structure": "a calculated one from the Alexandria database"}, "values": {"plasma_frequency_eV": 5.68, "rms_fermi_velocity_1e5_m_per_s": 4.94, "resistivity_times_mean_free_path_1e-16_ohm_m2": 9.14, "lowest_plasma_frequency_eV": 4.15, "highest_plasma_frequency_eV": 6.31, "resistivity_times_mean_free_path_along_best_axis_1e-16_ohm_m2": 7.53, "resistivity_times_mean_free_path_along_worst_axis_1e-16_ohm_m2": 16.0}, "ground_state": {"method": "r²SCAN", "program": "dft", "energy_above_hull_meV_per_atom": 31, "magnetic_order": "none"}, "notes_on_the_results": {"notes": ["The plasma frequency is 6.31 eV in the ab plane and 4.15 along c, with a root mean square of 5.68. On their own k-mesh, these sums have 0.71 states per eV and atom at the Fermi level.", "The resistivity times λ is 7.53 × 10⁻¹⁶ Ω m² in the ab plane and 16.0 along c, with a harmonic mean of 9.14."]}, "run_times": {"this_property": ["r²SCAN single point with band energies (10 atoms, 324 k-points, bands at 63 k-points): 15 s on 4 vCPUs (AMD EPYC).", "r²SCAN single point with band energies, 9 runs (10 atoms, 324 k-points): from 7 s (bands at 144 k-points) to 22 s (bands at 1,196 k-points) on 16 vCPUs (AMD EPYC), summing to 2.2 min.", "BoltzTraP2, band interpolation and Boltzmann transport, 5 runs (10 atoms, 10 bands): from 11 s (63 irreducible k-points) to 56 s (2,392 irreducible k-points) on 4 vCPUs (AMD EPYC), summing to 1.9 min.", "Together these used 43 vCPU-minutes."]}}